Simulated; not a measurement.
{"formula": "Sr2BiAlSe5", "space_group": "Cmc2_1", "property": "electric field gradients and quadrupole couplings", "method": {"name": "r²SCAN+rVV10", "program": "dft", "known_error": "In our tests on 74 crystals, 83 quadrupole couplings of various elements lay typically 10% from the measured ones, and within 25% four times in five, though small ones can be far off."}, "notes": ["The gradients are for atoms at rest. Vzz is the tensor's principal value of largest size. A coupling is the size of eQVzz/h, for the isotope's tabulated quadrupole moment Q (Stone, IAEA, INDC(NDS)-0833, 2021, and for Bi arXiv:2503.19488). A site's number counts its element's sites in the structure's order. The gradients are calculated with harder PAW data than usual, which can change the gradients at elements other than Bi by about a tenth.", "Spin–orbit coupling is left out, which can move the gradients at and beside Bi. In our tests it moved some heavy elements' by next to nothing, and Bi's in Bi₂Se₃ by over half.", "The remaining notes are on the crystal's structure and ground state.", "Without spin–orbit coupling, the gap in r²SCAN+rVV10 of a compound of Pb, Bi or Po can be far wider than the real one, as it is in PbTe and Bi₂Te₃.", "With spin–orbit coupling a gap in r²SCAN+rVV10 is usually too narrow, so it needn't be nearer the real one than the gap without."], "caution": "Some of these results are doubtful; see the notes after them.", "values": {"sites": {"Sr1": {"Vzz_1e21_V_per_m2": -2.46, "asymmetry": 0.55, "isotope": "87Sr", "quadrupole_coupling_size_MHz": 18.1, "highest_NQR_line_MHz": 2.95}, "Sr2": {"Vzz_1e21_V_per_m2": 3.21, "asymmetry": 0.99, "isotope": "87Sr", "quadrupole_coupling_size_MHz": 23.7, "highest_NQR_line_MHz": 3.61}, "Bi": {"Vzz_1e21_V_per_m2": -15.4, "asymmetry": 0.23, "Vzz_axis": "towards a neighbouring Se", "isotope": "209Bi", "quadrupole_coupling_size_MHz": 157, "highest_NQR_line_MHz": 26.0}, "Al": {"Vzz_1e21_V_per_m2": -1.26, "asymmetry": 0.36, "isotope": "27Al", "quadrupole_coupling_size_MHz": 4.48, "highest_NQR_line_MHz": 1.31}, "Se1": {"Vzz_1e21_V_per_m2": 15.9, "asymmetry": 0.26}, "Se2": {"Vzz_1e21_V_per_m2": -18.8, "asymmetry": 0.11}, "Se3": {"Vzz_1e21_V_per_m2": -4.26, "asymmetry": 0.61}, "Se4": {"Vzz_1e21_V_per_m2": 21.5, "asymmetry": 0.27}, "Se5": {"Vzz_1e21_V_per_m2": 11.4, "asymmetry": 0.28}}}, "structure": {"cell": {"a": 4.112, "b": 18.415, "c": 12.969}, "sites": [["Sr", "4a", 0, 0.1129, 0], ["Sr", "4a", 0, 0.1247, 0.3527], ["Bi", "4a", 0, 0.2046, 0.6494], ["Al", "4a", 0, 0.4468, 0.2618], ["Se", "4a", 0, 0.0301, 0.6619], ["Se", "4a", 0, 0.2869, 0.996], ["Se", "4a", 0, 0.3215, 0.3155], ["Se", "4a", 0, 0.3527, 0.6745], ["Se", "4a", 0, 0.4931, 0.9207]], "relaxed_in": "r²SCAN+rVV10", "starting_structure": "a calculated one from the Alexandria database"}, "ground_state": {"method": "r²SCAN+rVV10", "program": "dft", "energy_above_hull_meV_per_atom": 3, "magnetic_order": "none"}, "notes_on_the_results": {"notes": ["By Löwdin's projections, Bi's p orbital along the axis of Vzz holds 0.77 electrons, and the two across it 0.74 each on average. These counts move charge from anions to cations, so they compare only between sites with like neighbours, and to about 0.03 electron. In our tests an imbalance of under 0.2 electron followed the gradient poorly.", "Where the asymmetry is near 1, Vzz's sign and axis say little."]}, "run_times": {"this_property": ["r²SCAN+rVV10 single point with electric field gradients (18 atoms, 80 k-points, 800 eV cutoff): 78 s on 16 vCPUs (AMD EPYC).", "r²SCAN+rVV10 single point (18 atoms, 80 k-points): 29 s on 16 vCPUs (AMD EPYC).", "Together these used 29 vCPU-minutes."]}}